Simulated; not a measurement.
{"formula": "KBaGdWO6", "space_group": "F-43m", "property": "magnetocrystalline anisotropy and orbital moments", "method": {"name": "r²SCAN with spin–orbit coupling, by second variation with a local stand-in for r²SCAN's exchange–correlation kernel in the spins' response", "program": "dft", "known_error": "We haven't tested its orbital moments against measurements."}, "notes": ["These values belong to the calculated collinear order, which may well not be the real one, and another order would have others.", "The crystal and its order are cubic, so to second order in the coupling no direction is favoured. The fourth-order constant that is left isn't calculated.", "Orbital moments are means over a site's atoms, within atomic spheres, in second variation, and positive where parallel to the atom's spin.", "The finest k-mesh has 64 points, with 90 empty bands and a smearing of 0.05 eV.", "The remaining notes are on the crystal's structure and ground state.", "The gap in r²SCAN is typically 20 to 30% too narrow, by our tests.", "r²SCAN can choose the wrong magnetic order, or give one to a crystal that really has none."], "caution": "The crystal's structure or ground state is in some doubt; see the notes after the results.", "structure": {"cell": {"a": 8.402}, "sites": [["K", "4a", 0, 0, 0], ["Ba", "4b", 0.5, 0.5, 0.5], ["Gd", "4c", 0.25, 0.25, 0.25], ["W", "4d", 0.75, 0.75, 0.75], ["O", "24g", 0.5209, 0.25, 0.25]], "relaxed_in": "r²SCAN", "starting_structure": "a calculated one from the Materials Project"}, "values": {"anisotropy_constant_MJ_per_m3": null, "spin_magnetisation_T": 0.55, "orbital_moments_μB": {"spins along a": {"Gd": 0.012}}}, "ground_state": {"method": "r²SCAN", "program": "dft", "energy_above_hull_meV_per_atom": 1, "magnetic_order": "ferromagnetic", "kind_of_order_is_decided_in_this_method": false}, "notes_on_the_results": {"notes": ["Spin–orbit coupling is added to the collinear state by second variation. In r²SCAN the spin moments within atomic spheres are Gd 6.84 μB. Without spin–orbit coupling, and on a rough k-mesh, the gap is about 2.9 eV.", "The remaining notes are on the crystal's structure and ground state.", "The magnetic order is undecided, since the lowest states are too close to rank with confidence.", "The gap depends on the order: in r²SCAN and on the same k-points, another state, with opposed spins and no net moment, has a gap that is 0.08 eV wider."]}, "run_times": {"this_property": ["r²SCAN single point with force-theorem magnetic anisotropy (10 atoms, 4×4×4 k-mesh, spin-polarised): 51 s on 4 vCPUs (Intel Xeon)."]}}